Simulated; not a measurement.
{"material": "amorphous B₀.₇Al₀.₃O₁.₅ on monolayer WS₂", "family": "amorphous insulators on monolayer channels", "design": {"channel": "WS2", "host": "B", "guest": "Al", "share": 0.3, "nitrogen": 0}, "what": "one cell of amorphous B₀.₇Al₀.₃O₁.₅", "formula": "Al15B35O75", "method": "Quenched from the melt with the learned potential PET-MAD, which also gave the vibrations, and relaxed with its cell in r²SCAN (our DFT code). The gap with vibrations is from one snapshot, so its difference from the gap at rest is noisy. A gap is at Γ. It passes over one filled level for every 20 anions, and up to as many empty ones that are spread over fewer than ten atoms. The optical permittivity is from r²SCAN in VASP.", "check_against_measurements": {"summary": "This method failed its check, against 20 barriers for holes by photoemission on MoS₂ and WS₂ of one or more layers. A change of insulator was 1.31 eV off (root mean square), where 0.5 was allowed and predicting no change gives 1.28. The values were 1.0 eV off, and the worst, one each of TiO₂ and ZnO, 2.5 eV. Three changes of channel on silica were 0.95 eV off, against 0.57. Six conduction edges by internal photoemission were from 0.4 eV too low to 1.4 eV too high. These figures are from before hydrogen was tethered to the anions in the melt. The channel's gap, which the barrier for electrons subtracts, is unchecked, as are the density, the permittivity and the bonds.", "properties": {}}, "caveats": ["By our own rule, a cell is partly crystallised if its cations' strongest Bragg peak is over half a perfect crystal's. Glassy ones have 0.15 to 0.4 of it, and some lie between.", "The hybrid's gaps of these glasses can miss those of real films by about 2 eV either way. Silica's is 9.9 eV against a measured 8.9 (Afanas'ev and Stesmans, 2000)."], "quench_ps": 14.4, "partly_crystallised": false, "density_g_cm3": 1.909, "optical_permittivity_zz": 2.147, "gap_ev": {"r2scan": 5.526, "hse06": 6.639, "dielectric_dependent_pbe0": 9.602, "dielectric_dependent_pbe0_with_vibrations": 9.338}, "cations": {"Al": {"anions_around": 4.2, "median_bond_angstrom": 1.779}, "B": {"anions_around": 3.029, "median_bond_angstrom": 1.367}}, "largest_force_left_ev_angstrom": 0.045, "structure_from_learned_potential": {"lattice_angstrom": [[12.046, 0.0, 0.0], [0.0, 12.046, 0.0], [0.0, 0.0, 12.046]], "sites_fractional": [["Al", 0.3958, 0.809, 0.6284], ["O", 0.9199, 0.3357, 0.0787], ["O", 0.9893, 0.5835, 0.4604], ["O", 0.4096, 0.7148, 0.5142], ["B", 0.1814, 0.4244, 0.2682], ["O", 0.1939, 0.7082, 0.3898], ["O", 0.1945, 0.4513, 0.7358], ["Al", 0.8064, 0.2887, 0.3936], ["O", 0.4662, 0.9336, 0.631], ["B", 0.7058, 0.4891, 0.0236], ["B", 0.4527, 0.8345, 0.0286], ["O", 0.8897, 0.3525, 0.876], ["O", 0.6158, 0.3792, 0.8178], ["Al", 0.3673, 0.6308, 0.8116], ["O", 0.3692, 0.3793, 0.096], ["B", 0.1495, 0.0561, 0.2561], ["O", 0.6498, 0.9358, 0.7096], ["O", 0.6991, 0.1614, 0.9062], ["O", 0.1784, 0.9974, 0.1623], ["O", 0.0865, 0.852, 0.4777], ["O", 0.7434, 0.3731, 0.0029], ["B", 0.1604, 0.5445, 0.8005], ["O", 0.1394, 0.4257, 0.1644], ["B", 0.0308, 0.8114, 0.9967], ["O", 0.8159, 0.676, 0.5048], ["B", 0.9007, 0.0532, 0.832], ["O", 0.5598, 0.8375, 0.0651], ["O", 0.1277, 0.4173, 0.3639], ["B", 0.3423, 0.4681, 0.1545], ["O", 0.5222, 0.2958, 0.0123], ["Al", 0.0042, 0.4559, 0.1284], ["B", 0.9726, 0.892, 0.4884], ["O", 0.5026, 0.992, 0.8197], ["Al", 0.1059, 0.1382, 0.8606], ["B", 0.1123, 0.779, 0.3803], ["O", 0.0676, 0.533, 0.8648], ["B", 0.7319, 0.6347, 0.4374], ["B", 0.2869, 0.4736, 0.6485], ["O", 0.3497, 0.5762, 0.1347], ["O", 0.0695, 0.2803, 0.829], ["B", 0.7593, 0.1776, 0.5731], ["B", 0.1374, 0.9959, 0.0558], ["B", 0.8589, 0.3547, 0.981], ["O", 0.689, 0.8326, 0.918], ["O", 0.9787, 0.5584, 0.0344], ["B", 0.7179, 0.032, 0.7039], ["O", 0.9561, 0.3575, 0.6893], ["Al", 0.1813, 0.2986, 0.7127], ["O", 0.3777, 0.3778, 0.4419], ["B", 0.9589, 0.8737, 0.2913], ["O", 0.4043, 0.9237, 0.9771], ["O", 0.2555, 0.5462, 0.5659], ["O", 0.7519, 0.5439, 0.3728], ["O", 0.8669, 0.1729, 0.5984], ["B", 0.0354, 0.605, 0.949], ["O", 0.9307, 0.4788, 0.2526], ["B", 0.6126, 0.4886, 0.8391], ["O", 0.2895, 0.2076, 0.4815], ["Al", 0.17, 0.1242, 0.4867], ["O", 0.2459, 0.8113, 0.5878], ["O", 0.9187, 0.3566, 0.4599], ["O", 0.8107, 0.0046, 0.7692], ["Al", 0.5097, 0.6165, 0.4667], ["O", 0.6322, 0.6839, 0.4402], ["Al", 0.7806, 0.4875, 0.2479], ["O", 0.178, 0.0012, 0.5737], ["B", 0.3258, 0.1945, 0.8789], ["Al", 0.9917, 0.4625, 0.3888], ["O", 0.2417, 0.1825, 0.7995], ["O", 0.2973, 0.3521, 0.6183], ["O", 0.5303, 0.5209, 0.5734], ["O", 0.1372, 0.0868, 0.9893], ["O", 0.756, 0.3419, 0.2626], ["O", 0.8491, 0.7827, 0.7389], ["O", 0.9228, 0.8894, 0.5879], ["O", 0.3805, 0.1059, 0.9196], ["O", 0.3012, 0.4398, 0.268], ["O", 0.387, 0.7482, 0.057], ["O", 0.0021, 0.0614, 0.7925], ["O", 0.4201, 0.7478, 0.7524], ["O", 0.7301, 0.5332, 0.1211], ["B", 0.4996, 0.5252, 0.6774], ["B", 0.3191, 0.3081, 0.5104], ["O", 0.113, 0.224, 0.6076], ["B", 0.6654, 0.8449, 0.0263], ["B", 0.8582, 0.8646, 0.1032], ["B", 0.3827, 0.636, 0.0416], ["O", 0.9175, 0.8244, 0.0163], ["O", 0.4377, 0.5475, 0.3601], ["O", 0.3886, 0.5105, 0.7147], ["B", 0.1774, 0.8954, 0.5541], ["B", 0.4275, 0.0047, 0.9037], ["O", 0.3443, 0.2974, 0.9211], ["O", 0.064, 0.7148, 0.9475], ["O", 0.9741, 0.7013, 0.6119], ["O", 0.5674, 0.5603, 0.7644], ["O", 0.6519, 0.5365, 0.9382], ["O", 0.2236, 0.634, 0.7997], ["O", 0.9082, 0.9044, 0.1982], ["O", 0.0297, 0.1653, 0.436], ["O", 0.7151, 0.2299, 0.4842], ["Al", 0.976, 0.2642, 0.5707], ["B", 0.5286, 0.9532, 0.7184], ["O", 0.0543, 0.1241, 0.2412], ["O", 0.7743, 0.1554, 0.0884], ["B", 0.7783, 0.1288, 0.9792], ["O", 0.0432, 0.796, 0.293], ["Al", 0.7502, 0.8618, 0.7981], ["O", 0.4015, 0.586, 0.9446], ["B", 0.972, 0.3335, 0.7949], ["Al", 0.8334, 0.2486, 0.1752], ["B", 0.9951, 0.1586, 0.33], ["Al", 0.2668, 0.6753, 0.5097], ["O", 0.1044, 0.8937, 0.014], ["O", 0.6868, 0.1161, 0.6421], ["O", 0.888, 0.1961, 0.3028], ["O", 0.195, 0.0459, 0.3561], ["O", 0.7457, 0.8679, 0.1039], ["Al", 0.6341, 0.2874, 0.9255], ["O", 0.924, 0.9199, 0.3915], ["B", 0.9136, 0.7899, 0.6495], ["O", 0.8737, 0.077, 0.94], ["B", 0.9248, 0.6464, 0.5237], ["B", 0.3764, 0.4571, 0.3656], ["B", 0.4157, 0.3246, 0.0081]]}, "structure_after_r2scan": {"lattice_angstrom": [[12.346, -0.101, -0.113], [-0.101, 11.753, 0.201], [-0.113, 0.201, 11.891]], "sites_fractional": [["Al", 0.4079, 0.8143, 0.6095], ["O", 0.9175, 0.3305, 0.0801], ["O", 0.9861, 0.5913, 0.4636], ["O", 0.4161, 0.7173, 0.4973], ["B", 0.1796, 0.4294, 0.2649], ["O", 0.1913, 0.7083, 0.3833], ["O", 0.2008, 0.4538, 0.7352], ["Al", 0.8103, 0.2937, 0.3953], ["O", 0.4867, 0.9366, 0.6055], ["B", 0.7178, 0.4948, 0.0104], ["B", 0.4716, 0.8246, 0.0181], ["O", 0.8946, 0.3506, 0.8739], ["O", 0.6191, 0.3818, 0.8098], ["Al", 0.3757, 0.6343, 0.8059], ["O", 0.3856, 0.3855, 0.1018], ["B", 0.1383, 0.0479, 0.2686], ["O", 0.6394, 0.958, 0.7311], ["O", 0.6933, 0.1566, 0.9076], ["O", 0.1657, 0.9868, 0.1773], ["O", 0.0854, 0.8392, 0.4878], ["O", 0.7486, 0.3744, 0.9942], ["B", 0.1679, 0.5483, 0.7981], ["O", 0.1362, 0.4218, 0.1606], ["B", 0.0227, 0.8069, 0.9997], ["O", 0.8132, 0.677, 0.501], ["B", 0.8963, 0.0567, 0.843], ["O", 0.566, 0.7889, 0.0687], ["O", 0.13, 0.4319, 0.3627], ["B", 0.341, 0.4723, 0.1501], ["O", 0.5268, 0.2997, 0.0087], ["Al", 0.004, 0.4532, 0.1247], ["B", 0.9771, 0.8874, 0.4989], ["O", 0.4649, 0.0223, 0.7818], ["Al", 0.1039, 0.1399, 0.871], ["B", 0.1056, 0.772, 0.3852], ["O", 0.0713, 0.5371, 0.8519], ["B", 0.7328, 0.6363, 0.4286], ["B", 0.2906, 0.4743, 0.647], ["O", 0.3347, 0.5828, 0.1213], ["O", 0.0722, 0.2849, 0.8325], ["B", 0.7587, 0.1913, 0.5791], ["B", 0.1281, 0.9929, 0.0678], ["B", 0.8612, 0.3531, 0.978], ["O", 0.6946, 0.8407, 0.9306], ["O", 0.9789, 0.5509, 0.0196], ["B", 0.7125, 0.052, 0.7227], ["O", 0.9582, 0.3569, 0.686], ["Al", 0.1822, 0.2989, 0.7172], ["O", 0.3722, 0.3767, 0.4412], ["B", 0.9533, 0.8708, 0.3006], ["O", 0.4688, 0.9272, 0.9618], ["O", 0.2599, 0.5486, 0.5608], ["O", 0.7562, 0.5486, 0.3618], ["O", 0.8647, 0.1722, 0.5938], ["B", 0.0344, 0.6051, 0.9359], ["O", 0.9362, 0.4869, 0.2479], ["B", 0.6189, 0.4943, 0.8275], ["O", 0.2838, 0.2022, 0.4875], ["Al", 0.1638, 0.1212, 0.4982], ["O", 0.2596, 0.8136, 0.5737], ["O", 0.9258, 0.3595, 0.4563], ["O", 0.8083, 0.0114, 0.7748], ["Al", 0.5124, 0.6162, 0.4534], ["O", 0.6343, 0.6825, 0.4292], ["Al", 0.7897, 0.4936, 0.239], ["O", 0.1678, 0.9937, 0.5875], ["B", 0.3234, 0.1912, 0.8915], ["Al", 0.9967, 0.4723, 0.3874], ["O", 0.2387, 0.182, 0.812], ["O", 0.2965, 0.35, 0.6205], ["O", 0.5244, 0.5169, 0.5643], ["O", 0.1339, 0.0904, 0.004], ["O", 0.7625, 0.3448, 0.259], ["O", 0.8299, 0.7817, 0.7416], ["O", 0.9285, 0.8843, 0.5984], ["O", 0.3765, 0.0983, 0.9332], ["O", 0.297, 0.4418, 0.2629], ["O", 0.381, 0.7581, 0.0304], ["O", 0.9962, 0.0652, 0.807], ["O", 0.4257, 0.7538, 0.7393], ["O", 0.7449, 0.5397, 0.1072], ["B", 0.4987, 0.5262, 0.6697], ["B", 0.3156, 0.3053, 0.5131], ["O", 0.1118, 0.222, 0.6145], ["B", 0.6698, 0.8158, 0.0382], ["B", 0.8553, 0.8422, 0.1169], ["B", 0.3795, 0.6408, 0.0289], ["O", 0.915, 0.8062, 0.0306], ["O", 0.4406, 0.5446, 0.3468], ["O", 0.3915, 0.5116, 0.7111], ["B", 0.1783, 0.8896, 0.5563], ["B", 0.4358, 0.0126, 0.8925], ["O", 0.345, 0.2961, 0.932], ["O", 0.0564, 0.7194, 0.9357], ["O", 0.9552, 0.6871, 0.6294], ["O", 0.5681, 0.5666, 0.7531], ["O", 0.6652, 0.5447, 0.9227], ["O", 0.2346, 0.6369, 0.8046], ["O", 0.8981, 0.8996, 0.207], ["O", 0.0277, 0.1636, 0.4437], ["O", 0.7147, 0.2482, 0.4891], ["Al", 0.9778, 0.2609, 0.5707], ["B", 0.5232, 0.9706, 0.7039], ["O", 0.0437, 0.1138, 0.25], ["O", 0.7641, 0.1504, 0.0947], ["B", 0.7707, 0.1249, 0.9852], ["O", 0.0315, 0.7887, 0.3011], ["Al", 0.7425, 0.867, 0.8034], ["O", 0.4142, 0.5855, 0.9403], ["B", 0.9757, 0.3349, 0.794], ["Al", 0.83, 0.2434, 0.1783], ["B", 0.9889, 0.1529, 0.3379], ["Al", 0.2763, 0.6782, 0.4969], ["O", 0.0918, 0.8936, 0.0201], ["O", 0.6873, 0.1419, 0.6593], ["O", 0.8845, 0.1915, 0.3101], ["O", 0.1843, 0.0391, 0.3701], ["O", 0.7468, 0.8217, 0.1223], ["Al", 0.635, 0.2885, 0.9227], ["O", 0.9298, 0.922, 0.4005], ["B", 0.9024, 0.7829, 0.6597], ["O", 0.8671, 0.0788, 0.9505], ["B", 0.9172, 0.6439, 0.5292], ["B", 0.3748, 0.4556, 0.3595], ["B", 0.4229, 0.3276, 0.012]]}, "run_times": ["r²SCAN and HSE06 on the channel in our DFT code, 2 runs (3 to 12 atoms): 22 to 28 s each on 16 vCPUs (AMD EPYC, Intel Xeon).", "melt, quench and vibrations of the glass with PET-MAD, 6 runs (125 atoms): 2,327 to 3,425 s each on 4 vCPUs (AMD EPYC).", "r²SCAN relaxation of the glass in our DFT code, 6 runs (125 atoms): 206 to 721 s each on 16 vCPUs (AMD EPYC, Intel Xeon).", "levels of the glass in our DFT code, once with HSE06 and twice with dielectric-dependent PBE0, 6 runs (125 atoms): 221 to 334 s each on 16 vCPUs (AMD EPYC).", "melt and quench of the film with PET-MAD, 16 runs (152 atoms): 1,236 to 3,386 s each on 4 vCPUs (AMD EPYC, Intel Xeon).", "relaxation of the sheet on the film with PET-MAD and D3, 16 runs (188 atoms): 321 to 999 s each on 4 vCPUs (AMD EPYC, Intel Xeon).", "r²SCAN+rVV10 relaxation of the stack in our DFT code, 16 runs (188 atoms): 51 to 105 s each on 16 vCPUs (AMD EPYC)."]}